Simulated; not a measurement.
{"formula": "C9H12Cl2N4", "space_group": "P-1", "property": "band gap under pressure", "method": {"name": "r²SCAN+rVV10, from cells of slightly less and more volume with the shape and atoms relaxed, at 0 K", "program": "dft", "known_error": "In our tests of r²SCAN on nine mostly stiff crystals without moments, the gap's dE/d ln V was on average 1.0 eV from the measured one and its dE/dP 7 meV per GPa, though a soft crystal's error per GPa can be many times that."}, "notes": ["Its molecules, chains or layers are only weakly bound to one another, so the modulus, and any slope per GPa, is rough.", "The remaining notes are on the crystal's structure and ground state.", "In a crystal of molecules, the gap in r²SCAN+rVV10 was typically 35 to 45% narrower than by G₀W₀ in our tests."], "structure": {"cell": {"a": 6.445, "b": 7.134, "c": 11.997, "alpha": 86.21, "beta": 78.02, "gamma": 79.91}, "sites": [["C", "2i", 0.0094, 0.2057, 0.3741], ["C", "2i", 0.0195, 0.7388, 0.5144], ["C", "2i", 0.0509, 0.8421, 0.1129], ["C", "2i", 0.1483, 0.861, 0.793], ["C", "2i", 0.1682, 0.8183, 0.6696], ["C", "2i", 0.1826, 0.3694, 0.8279], ["C", "2i", 0.2294, 0.7098, 0.4517], ["C", "2i", 0.2915, 0.1705, 0.7877], ["C", "2i", 0.368, 0.7921, 0.5964], ["H", "2i", 0.0162, 0.798, 0.8448], ["H", "2i", 0.1132, 0.2858, 0.5222], ["H", "2i", 0.1381, 0.5607, 0.0746], ["H", "2i", 0.1675, 0.1884, 0.3189], ["H", "2i", 0.1372, 0.4606, 0.7569], ["H", "2i", 0.2563, 0.038, 0.0829], ["H", "2i", 0.2832, 0.4372, 0.87], ["H", "2i", 0.2968, 0.7964, 0.8211], ["H", "2i", 0.3513, 0.8217, 0.0141], ["H", "2i", 0.3633, 0.1695, 0.697], ["H", "2i", 0.4142, 0.1066, 0.8361], ["H", "2i", 0.5105, 0.8102, 0.6268], ["N", "2i", 0.011, 0.6703, 0.0917], ["N", "2i", 0.112, 0.0637, 0.813], ["N", "2i", 0.228, 0.9081, 0.064], ["N", "2i", 0.3999, 0.7388, 0.4885], ["Cl", "2i", 0.2769, 0.6181, 0.316], ["Cl", "2i", 0.366, 0.3054, 0.1027]], "relaxed_in": "r²SCAN+rVV10", "starting_structure": "a measured one from the Crystallography Open Database"}, "values": {"gap_slope_with_pressure_meV_per_GPa": -96.4, "gap_slope_with_log_volume_eV": 1.28, "least_direct_gap_slope_with_log_volume_eV": 1.29, "hydrostatic_bulk_modulus_GPa": 13.3}, "ground_state": {"method": "r²SCAN+rVV10", "program": "dft", "energy_above_hull_meV_per_atom": 218, "band_gap_eV": 3.61, "magnetic_order": "none"}, "notes_on_the_results": {"notes": ["With 2% less and more volume (steps of 0.02 in ln V), and the shape and atoms relaxed, the pressure changes by +0.29 and −0.25 GPa, which is a bulk modulus of 13.3 GPa. Each 1% of volume changes a by 0.36%, b by 0.34% and c by 0.36%, and the angles too.", "The r²SCAN+rVV10 gap changes by −24 meV when squeezed and by +28 meV when stretched, so dE/d ln V is 1.28 eV and dE/dP is −96.4 meV per GPa.", "The gap stays direct, so the least direct gap has nearly the same slope.", "The remaining notes are on the crystal's structure and ground state.", "Its volume ends 6% smaller than in the measured structure from which it began. The calculation leaves out thermal and zero-point expansion."]}, "run_times": {"this_property": ["r²SCAN+rVV10 relaxation in a fixed cell, 11 runs (54 atoms, 90 k-points): from 29 s (4 steps) to 2.4 min (11 steps) on 16 vCPUs, summing to 16 min.", "r²SCAN+rVV10 single point with band energies, 3 runs (54 atoms, 24 k-points): from 15 s (bands at 39 k-points) to 20 s (bands at 40 k-points) on 16 vCPUs (Intel Xeon), summing to 51 s.", "Together these used 4.4 vCPU-hours."]}}